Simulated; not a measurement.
{"formula": "BaMg3Zn2", "space_group": "C2/m", "property": "Bader charges", "method": {"name": "r²SCAN, with Bader's analysis of the density", "program": "our DFT code", "known_error": "In our tests on over 100 crystals, our DFT code's and VASP's mean charges of an element differed by 0.01 e in the median, and by about 0.3 e at most, in perchlorates, where our DFT code's match a calculation with all the electrons."}, "notes": ["Sites are numbered by element in the order of the structure's list, and are given only where an element's atoms differ by 0.05 e or more.", "A Bader charge is not an oxidation state: in a salt it's usually smaller, and in an alloy it also counts how the atoms share the space.", "Our own script averages the atoms' charges, and gives any maximum of the density on a bond between two like atoms of a non-metal or metalloid to those atoms.", "Electrons between the atoms, as in an electride, count as an atom's unless the density has a maximum there."], "values": {"mean_charges_e": {"Ba": 1.17, "Mg": 1.1, "Zn": -2.23}, "charges_of_unlike_sites_e": {"Mg1": 1.07, "Mg2": 1.19, "Mg3": 1.02, "Zn1": -2.54, "Zn2": -1.91}, "mean_basin_volumes_Å3": {"Ba": 31.7, "Mg": 12.2, "Zn": 43.0}}, "structure": {"cell": {"a": 17.139, "b": 4.607, "c": 8.593, "beta": 114.55}, "sites": [["Ba", "4i", 0.1544, 0, 0.0683], ["Mg", "4i", 0.0367, 0, 0.3595], ["Mg", "4i", 0.3197, 0, 0.5607], ["Mg", "4i", 0.4098, 0, 0.33], ["Zn", "4i", 0.184, 0, 0.6617], ["Zn", "4i", 0.4831, 0, 0.8426]], "relaxed_in": "r²SCAN", "starting_structure": "a calculated one from the Alexandria database"}, "ground_state": {"method": "r²SCAN", "program": "our DFT code", "energy_above_hull_meV_per_atom": 17, "magnetic_order": "none"}, "run_times": {"this_property": ["Our DFT code, r²SCAN single point with Bader charges (12 atoms, 324 k-points): 21 s on 16 vCPUs (AMD EPYC)."]}}